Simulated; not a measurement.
{"formula": "LiZrCoGe", "space_group": "F-43m", "property": "band gap", "method": {"name": "HSE06, without phonons or spin–orbit coupling, but for the values that name the coupling", "program": "dft", "known_error": "In our tests on eight compounds of Cr, Fe, Co or Ni without moments, HSE06's gap was always wider than the measured one, by 0.5 to 2.3 eV, about as much as it lay above plain r²SCAN's."}, "notes": ["HSE06's band edges were sought on its k-mesh, at points where the ground state's bands lie at or near their edges, and where its own levels pointed to a narrower gap. So a place that symmetry doesn't fix is usually taken from those bands, and is only rough.", "Coordinates of k are in the reciprocal axes of the conventional cell.", "The remaining notes are on the crystal's structure and ground state.", "r²SCAN puts the magnetic metals Cr, Fe and Co too low in energy beside many of their compounds, so one that has been made can seem unstable, most of all where that element is among its competing phases."], "structure": {"cell": {"a": 6.01}, "sites": [["Li", "4a", 0, 0, 0], ["Zr", "4c", 0.25, 0.25, 0.25], ["Co", "4b", 0.5, 0.5, 0.5], ["Ge", "4d", 0.75, 0.75, 0.75]], "relaxed_in": "r²SCAN", "starting_structure": "a calculated one from the Open Quantum Materials Database"}, "values": {"band_gap_eV": 1.72, "gap_type": "indirect", "valence_top_at": "L", "conduction_bottom_at": "near k = (0.57, 0, 0)", "least_direct_gap_eV": 2.44, "least_direct_gap_at": "near k = (1, 0.33, 0)", "band_gap_with_spin_orbit_eV": 1.71}, "ground_state": {"method": "r²SCAN", "program": "dft", "energy_above_hull_meV_per_atom": 30, "band_gap_eV": 1.33, "magnetic_order": "none"}, "notes_on_the_results": {"notes": ["The gap with spin–orbit coupling is HSE06's, less the 0.01 eV that the coupling takes from the gap in r²SCAN on this structure."]}, "run_times": {"this_property": ["HSE06 single point with band energies (4 atoms, 7×7×7 k-mesh, bands at 6 k-points): 13 s on 16 vCPUs (Intel Xeon).", "r²SCAN+SOC single point with band energies (4 atoms, 6×6×6 k-mesh, with a search for the band edges over many further k-points): 11 s on 4 vCPUs (Intel Xeon).", "Together these used 4.2 vCPU-minutes.", "Of these, the runs added for a study of the band edges with spin–orbit coupling (methods run: r²SCAN+SOC) used 44 vCPU-seconds.", "A calculation may also rest on runs that weren't added for it."]}}